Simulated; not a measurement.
{"formula": "Lu", "space_group": "P6_3/mmc", "property": "sound speeds, the Debye temperature, and rough estimates of the thermal conductivity", "method": {"name": "Christoffel's equation for sound, starting from the crystal as relaxed in PBEsol", "program": "dft", "run_in": "PBEsol", "by_quantity": ["Debye temperature, longitudinal speed of sound, transverse speed of sound: PBEsol, from the elastic constants"], "in_general": "The elastic constants, from strained cells in the ground state's own method, give the speeds and the Debye temperature. Cahill's model gives the conductivity of a glass, and Slack's formula a rough one for the crystal, with no scattering calculated and the anharmonicity guessed from Poisson's ratio. In our test on 51 measured crystals, with r²SCAN's elastic constants, Slack's was typically off by a factor of 2.6, either way. The ground state's own program gives the stresses. Our own scripts fit the elastic constants to them, and apply the published formulas."}, "values": {"longitudinal_sound_speed_of_a_polycrystal_in_km/s": 3.05, "shear_sound_speed_of_a_polycrystal_in_km/s": 1.84, "Debye_mean_of_the_sound_speeds_in_km/s": 2.03, "highest_sound_speed_in_any_direction_in_km/s": 3.12, "lowest_sound_speed_in_any_direction_in_km/s": 1.8, "acoustic_impedance_of_a_polycrystal_in_MRayl": 32.2, "Debye_temperature_from_the_elastic_constants_in_K": 200, "least_lattice_thermal_conductivity_at_300_K_by_Cahill's_model_in_W/(m_K)": 0.4, "lattice_thermal_conductivity_at_300_K_by_Slack's_formula_in_W/(m_K)": null}, "structure": {"cell": {"a": 3.445, "c": 5.347}, "sites": [["Lu", "2c", "1/3", "2/3", 0.25]], "relaxed_in": "PBEsol", "starting_structure": "a measured one from the Crystallography Open Database"}, "notes_on_the_results": {"notes": ["Sound, from the elastic constants by the DFT code's PBEsol: in a polycrystal 3.05 km/s lengthwise and 1.84 in shear, from a bulk modulus of 50.6 GPa, a shear modulus of 35.7 GPa and a density of 10.58 g/cm³. Its acoustic impedance is 32.2 MRayl.", "The three waves' speeds in km/s are 3.07, 1.82 and 1.80 along a; 3.12, 1.80 and 1.80 along c. Over all directions they range from 1.80 to 3.12.", "Debye temperature: 200 K, from a mean speed of 2.03 km/s, which is over the single crystal's directions and weights the slowest waves most.", "Cahill's model gives 0.40 W/(m K) at 300 K for the conductivity that its lattice would have as a glass, which is roughly the least that it could have.", "In PBEsol it is a metal, whose electrons carry and scatter heat, so Slack's estimate is left out."]}, "run_times": {"this_calculation": ["PBEsol relaxation in a fixed cell for the elastic constants, 2 runs (2 atoms, 8,640 k-points, 1 step): 7 to 9 s each on 4 vCPUs (AMD EPYC).", "PBEsol relaxation in a fixed cell for the elastic constants, 2 runs (2 atoms, 8,640 k-points, 3 steps): 44 s each on 16 vCPUs (AMD EPYC).", "Together these used 25 vCPU-minutes."]}}